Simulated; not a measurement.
{"formula": "Bi2MoO6", "space_group": "Cmce", "property": "surface energy and band edges", "of": {"face": "(0 2 1)", "terminations": ["Bi, with half a plane of O at 0.16 Å, 2 O at 0.33 Å and BiO at 0.83 Å beneath it as cut", "O, with half a plane of O at 0.38 Å and Mo at 1.34 Å beneath it as cut"]}, "method": {"name": "r²SCAN on a slab", "program": "dft"}, "notes": ["The cut isn't flat, but goes round some atoms.", "The cut breaks 9.4 Bi–O (2.37 to 2.40 Å) and 3.8 Mo–O (1.93 Å) bonds per nm², besides 3.8 Bi–O (2.90 Å) contacts, for the two new faces together.", "The slab's two sides differ, so its energy and stress are their means, and any pair of numbers is in the order of the terminations.", "The slab is bare and stoichiometric. A learned potential (PET-OMat) chose its cut.", "The values leave out spin–orbit coupling.", "The remaining notes are on the crystal's structure and ground state.", "A real form can lie above another if it is made at high pressure or temperature. DFT can also misrank two forms, as r²SCAN puts rutile above anatase, and hcp Co above bcc.", "The ground state's two gaps alone don't show whether spin–orbit coupling has inverted the bands."], "caution": "Some of these results are doubtful; see the notes after them.", "structure": {"cell": {"a": 5.374, "b": 16.632, "c": 5.387}, "sites": [["Bi", "8f", 0, 0.1726, 0.4769], ["Mo", "4a", 0, 0, 0], ["O", "8e", 0.25, 0.2499, 0.25], ["O", "8e", 0.25, 0.4813, 0.25], ["O", "8f", 0, 0.1099, 0.0766]], "relaxed_in": "r²SCAN", "starting_structure": "a calculated one from the Materials Project", "slab": {"atoms": 90, "thickness_A": 22.6, "surface_cell": {"a": 5.37, "b": 10.27, "gamma": 105.2}}}, "values": {"mean_surface_energy_J_per_m2": null, "ionisation_energy_eV": null, "electron_affinity_eV": null}, "ground_state": {"method": "r²SCAN", "program": "dft", "energy_above_hull_meV_per_atom": 59, "magnetic_order": "none"}, "notes_on_the_results": {"notes": ["As cut, the slab seems to have an electric field inside, from a polar cut or from charge that passes between its sides, and it wasn't relaxed. Another termination of this face needn't have one. Such a field tilts a slab's levels, and makes its energy depend on its thickness. So its figures are unreliable, and none is given as a value.", "The remaining notes are on the crystal's structure and ground state.", "The crystal lies 59 meV per atom above another structure of this formula, a measured one (COD 9011351) in space group Pca2_1.", "In r²SCAN, a gap as narrow as this crystal's is often half the real one, or less."], "on_the_method": {"known_error": "None applies, since it gives no value."}}, "run_times": {"this_property": ["The learned potential PET-OMat, first guess at the structure, which DFT may not use (18 atoms): 9 s on 4 vCPUs (AMD EPYC).", "The learned potential PET-OMat, screening and relaxations of candidate slabs, 3 runs (at most 128 atoms): from 3.1 min (1 face) to 9.1 min (14 faces) on 16 vCPUs (AMD EPYC), summing to 18 min.", "r²SCAN relaxation in a fixed cell, 7 runs (cell with vacuum): from 50 s (36 atoms, 15 k-points, 9 steps) to 5.5 min (90 atoms, 28 k-points, 9 steps) on 16 vCPUs (AMD EPYC), summing to 15 min.", "r²SCAN single point, 10 runs: from 37 s (54 atoms, 18 k-points, cell with vacuum) to 8.3 min (90 atoms, 66 k-points, cell with vacuum) on 16 vCPUs, summing to 27 min.", "r²SCAN single point, 4 runs: from 18 s (18 atoms, 162 k-points) to 39 s (36 atoms, 6 k-points, cell with vacuum) on 4 vCPUs, summing to 1.9 min.", "r²SCAN single point with band energies, 2 runs (cell with vacuum): 75 s (54 atoms, 24 k-points, bands at 22 k-points) and 2.3 min (90 atoms, 18 k-points, bands at 18 k-points) on 16 vCPUs (AMD EPYC).", "r²SCAN single point with band energies, 2 runs (18 atoms, bands at 1 k-point): 8 s (75 k-points) and 9 s (72 k-points) on 4 vCPUs (Intel Xeon).", "HSE06 single point with band energies (18 atoms, 75 k-points, bands at 3 k-points): 39 s on 16 vCPUs (AMD EPYC).", "HSE06 single point, 2 runs: 69 s (18 atoms, 75 k-points) and 7.5 min (36 atoms, 6 k-points, cell with vacuum) on 16 vCPUs (AMD EPYC).", "Together these used 20 vCPU-hours.", "These runs were for 4 cuts of its faces together."]}}